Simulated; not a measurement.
{"formula": "InAlMoO6", "space_group": "P4_2nm", "property": "effective masses", "method": {"name": "r²SCAN without spin–orbit coupling or phonons, as the bare bands' conductivity masses, averaged over each edge's carriers at 300 K", "program": "The DFT code and BoltzTraP2 26.3.1", "known_error": "In our tests against HSE06 with spin–orbit coupling, r²SCAN's mean masses were 8% off for the electrons of 12 semiconductors and 13% off for the holes of nine, which were mostly too light."}, "notes": ["A carrier's mass is the harmonic mean over directions.", "The distance to the next band is the least at one k-point, among the states within 0.1 eV of the edge.", "The remaining notes are on the crystal's structure and ground state.", "The gap in r²SCAN is typically 20 to 30% too narrow, by our tests."], "structure": {"cell": {"a": 4.645, "c": 9.054}, "sites": [["In", "2a", 0, 0, 0], ["Al", "2a", 0, 0, 0.33], ["Mo", "2a", 0, 0, 0.6676], ["O", "4c", 0.1791, 0.1791, 0.4946], ["O", "4c", 0.2074, 0.2074, 0.1806], ["O", "4c", 0.2108, 0.2108, 0.8076]], "relaxed_in": "r²SCAN", "starting_structure": "a calculated one from the Alexandria database"}, "values": {"electron_mass_mₑ": 1.2, "electron_masses_by_direction_mₑ": {"in the ab plane": 1.9, "along c": 0.74}, "electron_density_of_states_mass_mₑ": 1.3, "effective_density_of_conduction_states_at_300_K_per_cm3": 3.7e+19, "conduction_bottom_at": "Γ", "distance_to_the_next_conduction_band_eV": 0.69, "hole_mass_mₑ": 1.9, "hole_masses_by_direction_mₑ": {"in the ab plane": 1.7, "along c": 2.4}, "hole_density_of_states_mass_mₑ": 1.8, "effective_density_of_valence_states_at_300_K_per_cm3": 6.2e+19, "valence_top_at": "Γ", "distance_to_the_next_valence_band_eV": 0.27}, "ground_state": {"method": "r²SCAN", "program": "dft", "energy_above_hull_meV_per_atom": 84, "magnetic_order": "none"}, "run_times": {"this_property": ["r²SCAN single point with band energies, 2 runs (18 atoms, 75 k-points): 8 s (bands at 3 k-points) and 17 s (bands at 40 k-points) on 4 vCPUs (AMD EPYC).", "r²SCAN single point with band energies, 4 runs (18 atoms, 75 k-points): from 13 s (bands at 101 k-points) to 19 s (bands at 320 k-points) on 16 vCPUs (AMD EPYC), summing to 67 s.", "BoltzTraP2, band interpolation and Boltzmann transport (18 atoms, 3 bands, 239 irreducible k-points): 8 s on 4 vCPUs (AMD EPYC).", "Together these used 20 vCPU-minutes."]}}